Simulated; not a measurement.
{"formula": "Pd3Pb2Te2", "space_group": "Pmmn", "property": "optical response and colour of a metal", "method": {"name": "r²SCAN", "program": "dft", "known_error": "In our tests on 21 metals, its reflectance near 633 nm missed the measured one by 4 percentage points in the median, but by 19 to 28 in copper, TiN and AuAl₂, and in an earlier test by 38 in VN."}, "notes": ["The spectrum is that of independent particles, without local fields or spin–orbit coupling. The free electrons' damping isn't calculated, but taken as 0.1 eV. The transitions between bands are smeared by 0.1 eV, and their lifetimes, which would smooth peaks and dips, are left out.", "A reflectance is a flat surface's at normal incidence, and the colour is that of its mirror reflection in daylight. They and ε are means over polarisations. The film is free-standing and has that mean ε, and the sunlight is AM1.5G. The sphere is far smaller than the wavelength, and a value for a range is a mean over photon energy. The dip is the lowest clear local minimum from 390 to 750 nm, and its place is only rough.", "Local fields would change ε most for light polarised perpendicular to its layers.", "The lowest plasmon is taken as the first energy at which ε₁ rises through zero with an ε₂ under 2, or under 5 if that zero is sharp. The strongest peak of energy loss can lie far higher. Over 8 eV ε₁ often grazes zero, so the plasmon can be many eV wide, and another zero could have counted. Its energy hasn't been tested against measurement."], "caution": "The crystal's structure or ground state is in some doubt; see the notes after the results.", "structure": {"origin_choice": 2, "cell": {"a": 5.99, "b": 8.66, "c": 6.608}, "sites": [["Pd", "2a", 0.25, 0.25, 0.1943], ["Pd", "4c", 0, 0, 0], ["Pb", "2a", 0.25, 0.25, 0.7539], ["Pb", "2b", 0.25, 0.75, 0.8055], ["Te", "4e", 0.25, 0.5385, 0.3213]], "relaxed_in": "r²SCAN", "starting_structure": "a measured one from the Crystallography Open Database"}, "values": {"unscreened_plasma_energy_of_free_electrons_eV": 3.07, "least_unscreened_plasma_energy_over_polarisations_eV": 2.56, "polarisation_of_plasmon_and_onset": "along a", "lowest_plasmon_eV": 11.37, "interband_onset_eV": null, "reflectance_percent": {"450 nm": 51, "550 nm": 47, "633 nm": 48, "650 nm": 48}, "permittivity_at_633_nm": {"ε1": 5.0, "ε2": 18}, "dip_in_reflectance": {"wavelength_nm": 570, "reflectance_percent": 46}, "interband_ε2": {"0.5 eV": 44, "0.75 eV": 30, "1 eV": 27, "1.25 eV": 16, "1.5 eV": 17, "2 eV": 17, "3 eV": 14, "5 eV": 6.3}, "colour_CIELAB": {"L*": 75, "a*": 1, "b*": -3, "C*": 3}, "sunlight_absorbed_by_an_opaque_piece_percent": 49, "daylight_through_a_10_nm_film_percent": 26, "width_of_hyperbolic_range_eV": 0.0, "absorption_of_a_small_sphere_in_water_um2_per_um3": {"400 to 700 nm": 14, "700 to 1350 nm": 6.0}, "mean_interband_ε2_from_800_to_2500_nm": 26}, "ground_state": {"method": "r²SCAN", "program": "dft", "energy_above_hull_meV_per_atom": 3, "magnetic_order": "none"}, "notes_on_the_results": {"notes": ["The free electrons' plasma energy is 3.07 eV (3.4 along a, 3.2 along b and 2.6 along c). The plasmon is given for light polarised along a, where the crystal conducts best. That polarisation's ε₁ first rises through zero at 0.85 eV, but with an ε₂ of 28 that is too damped to count as a plasmon. The lowest zero that is sharp, or has little loss, is the plasmon at 11.37 eV.", "For light polarised along a, the ε₂ of the transitions between bands is already over 1 at 0.3 eV, the lowest energy that is looked at, so no onset is given. A clear window, in which it stays under 1 just above the plasmon, is looked for only where the plasmon lies under 5 eV.", "At 633 nm, depending on the polarisation, it reflects 47% along a, 49% along b and 49% along c, a contrast of 2 points.", "The absorption of a small sphere of it in water has no strong, clear peak between 0.5 and 5 eV, but rises to 77 μm² per μm³ by 5 eV. The sphere's plasmon needs ε₁ near −3.5 and a small ε₂.", "From 0.49 eV to 1.54 eV, ε₁ is negative for one polarisation and positive for another, and that is the widest of several such stretches. But to count as hyperbolic it has to be larger in size than ε₂ in both, and no such range is 0.05 eV wide. Within that stretch it comes nearest at 1.16 eV, where ε is −1.7 + 22i along a, −12 + 25i along b and 9.9 + 14i along c.", "The remaining notes are on the crystal's structure and ground state.", "Its volume ends 6% larger than in the measured structure from which it began, which is beyond the usual error.", "Learned potentials relaxed some other structures of this formula and put them higher, and DFT didn't calculate them, so one may still be lower."]}, "run_times": {"this_property": ["r²SCAN single point with independent-particle optics (14 atoms, 180 k-points, 90-point k-mesh for the optics, 241 bands, k·p interpolation between the k-points): 4.9 min on 4 vCPUs (AMD EPYC)."]}}